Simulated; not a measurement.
{"formula": "NaCoO2", "space_group": "P6_3/mmc", "property": "electric field gradients and quadrupole couplings", "method": {"name": "r²SCAN+U (U = 2.3 eV on Co)", "program": "dft", "known_error": "In our tests on 74 crystals, none a known magnet or with a U, 83 quadrupole couplings lay typically 10% from the measured ones, but small ones can be far off, and in four salts with nearly degenerate d orbitals Fe's Mössbauer splittings were mostly 1.6 to 3 times too large."}, "notes": ["The gradients are for atoms at rest. Vzz is the tensor's principal value of largest size. A coupling is the size of eQVzz/h, for the isotope's tabulated quadrupole moment Q (Stone, IAEA, INDC(NDS)-0833, 2021).", "The remaining notes are on the crystal's structure and ground state.", "A real form can lie above another if it is made at high pressure or temperature. DFT can also misrank two forms, as r²SCAN puts rutile above anatase, and hcp Co above bcc.", "In a compound of low-spin Fe, Co or Ni without moments, the gap in r²SCAN+U can be too wide as well as too narrow."], "structure": {"cell": {"a": 2.874, "c": 10.458}, "sites": [["Na", "2c", "1/3", "2/3", 0.25], ["Co", "2a", 0, 0, 0], ["O", "4f", "1/3", "2/3", 0.5951]], "relaxed_in": "r²SCAN+U (U = 2.3 eV on Co)", "starting_structure": "a calculated one from the Materials Project"}, "values": {"sites": {"Na": {"Vzz_1e21_V_per_m2": -1.82, "asymmetry": 0.0, "Vzz_axis": "along c", "isotope": "23Na", "quadrupole_coupling_size_MHz": 4.58, "highest_NQR_line_MHz": 2.29}, "Co": {"Vzz_1e21_V_per_m2": -0.67, "asymmetry": 0.0, "isotope": "59Co", "quadrupole_coupling_size_MHz": 6.8, "highest_NQR_line_MHz": 1.46}, "O": {"Vzz_1e21_V_per_m2": -3.13, "asymmetry": 0.0, "isotope": "17O", "quadrupole_coupling_size_MHz": 1.94, "highest_NQR_line_MHz": 0.581}}}, "ground_state": {"method": "r²SCAN+U", "program": "dft", "energy_above_hull_meV_per_atom": 13, "magnetic_order": "none"}, "notes_on_the_results": {"notes": ["The remaining notes are on the crystal's structure and ground state.", "The crystal lies 13 meV per atom above another structure of this formula, one from the Materials Project in space group R-3m."]}, "run_times": {"this_property": ["r²SCAN+U single point with electric field gradients (8 atoms, 676 k-points): 16 s on 4 vCPUs (Intel Xeon)."]}}